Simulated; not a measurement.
{"formula": "PbB4O7", "space_group": "Pmn2_1", "property": "a structure, formation energy and energy above competing phases from up to four learned potentials", "method": {"name": "a look by learned potentials, starting from the crystal as relaxed in r²SCAN", "program": "UPET 0.3.1; MACE 0.3.16; ASE 3.30", "run_in": "the learned potential PET-MAD", "as_run": ["Learned potentials relaxed the crystal again, with its symmetry kept, so the structure and all values here come from their relaxations and not from DFT's. They give no moments and no gap. This is PET-MAD's structure."], "in_general": "Up to four learned potentials, and not DFT, relax the crystal, its elements and its likeliest competing phases: PET-MAD 1.6 and PET-OMATPES, which learned r²SCAN, and PET-OMat and MACE-MPA-0, which learned PBE. The first that suits it gives the values. None has dispersion or tells magnetic orders apart. For nine in ten dense, nonmagnetic crystals, volume was within 1% of r²SCAN's, and energy above competing phases within 25 meV per atom. ASE relaxes each structure, and our own scripts compare their energies. A gas is taken as a solid, with a fixed correction to r²SCAN's gas in the potentials that learned that functional."}, "notes": ["potential | learned from | space group | volume (Å³ per atom) | formation energy (eV per atom) | height above the lowest mixture (meV per atom)", "Fixed settings of the potentials' relaxations of a crystal and its competing phases, unless a run says otherwise: BFGS moves the atoms and the cell together, in steps of up to 0.15 Å, until the forces are under 0.003 eV/Å or ten energies in a row lie within 0.04 meV per atom. It stops after 300 steps, or fewer in a cell of over 20 atoms, and has then settled only if its energy moved by under 2 meV per atom in the last fifth of those steps."], "values": {"volume_in_a_learned_potential_at_its_own_relaxed_structure_in_Å³_per_atom": 8.55, "formation_energy_in_a_learned_potential_at_its_own_relaxed_structures_in_eV_per_atom": -2.439, "energy_above_competing_phases_in_a_learned_potential_at_its_own_relaxed_structures_in_meV_per_atom": -55}, "structure": {"cell": {"a": 10.858, "b": 4.46, "c": 4.249}, "sites": [["Pb", "2a", 0, 0.1962, 0], ["B", "4b", 0.1221, 0.6741, 0.4926], ["B", "4b", 0.2485, 0.8233, 0.9653], ["O", "2a", 0, 0.7641, 0.3852], ["O", "4b", 0.1367, 0.7304, 0.8245], ["O", "4b", 0.1446, 0.3609, 0.419], ["O", "4b", 0.2194, 0.872, 0.3197]], "relaxed_in": "r²SCAN", "starting_structure": "a measured one from the Crystallography Open Database"}, "notes_on_the_results": {"notes": ["Learned potentials relaxed the crystal again, with its symmetry kept, so the structure and all values here come from their relaxations and not from DFT's. They give no moments and no gap. This is PET-MAD's structure.", "Relaxed PbB₄O₇: space group Pmn2_1, 24 atoms in the primitive cell, 8.55 Å³ per atom, 5.86 g/cm³", "{\"group\": \"Pmn2_1\", \"cell\": {\"a\": 10.846, \"b\": 4.459, \"c\": 4.244}, \"sites\": [[\"Pb\", \"2a\", 0, 0.1947, 0], [\"B\", \"4b\", 0.1219, 0.6741, 0.4957], [\"B\", \"4b\", 0.2487, 0.8228, 0.9687], [\"O\", \"2a\", 0, 0.7654, 0.3892], [\"O\", \"4b\", 0.1368, 0.7295, 0.828], [\"O\", \"4b\", 0.1443, 0.3608, 0.4221], [\"O\", \"4b\", 0.2198, 0.8717, 0.323]]}", "Neighbours: Pb has 14 O at 2.49 to 3.14 Å [1 more O at 3.22 Å]. B1 and B2 have 4 O at 1.42 to 1.56 Å. O1 has 2 B at 1.46 Å (131° apart) and 1 Pb at 2.53 Å. O2 has 2 B at 1.42 and 1.44 Å (124° apart) and 2 Pb at 2.65 and 2.90 Å. O3 has 2 B at 1.43 and 1.45 Å (131° apart) and 2 Pb at 2.49 and 3.00 Å. O4 has 3 B (1 at 1.53, 1 at 1.55 and 1 at 1.56 Å). The shortest Pb–B distance is 3.17 Å.", "PET-MAD | r²SCAN | Pmn2_1 | 8.55 | −2.439 | −55", "PET-OMATPES | r²SCAN | Pmn2_1 | 8.58 | −2.420 | −58", "PET-OMat | PBE | Pmn2_1 | 8.83 | −2.239 | −24", "MACE-MPA-0 | PBE | Pmn2_1 | 8.80 | −2.200 | −21", "Each potential's energies are on its own scale. It relaxed the elements too, and the listed phases that were likeliest to compete: 5 compounds of other formulas. In PET-MAD the energy above these competing phases is −55 meV per atom, which is the height above the mixture.", "In PET-MAD and PET-OMATPES, the lowest mixture is 51% Pb₆B₁₀O₂₁ (from the Materials Project, space group P-1) and 49% B₂O₃ (from the Materials Project, space group P3_121), by atoms. In PET-OMat and MACE-MPA-0, it is 51% Pb₆B₁₀O₂₁ (from the Materials Project, space group P-1) and 49% B₂O₃ (from our own calculations, space group Cm), by atoms.", "Relaxing the crystal took 12 steps in PET-MAD, 13 steps in PET-OMATPES (from PET-MAD's result), 17 steps in PET-OMat and 17 steps in MACE-MPA-0."]}, "run_times": {"this_calculation": ["The learned potentials MACE-MPA-0, PET-MAD, PET-OMat and PET-OMATPES, relaxation in each, 11 runs: from 22 s (1 atom) to 58 s (15 atoms) on 4 vCPUs, summing to 7.2 min."]}}